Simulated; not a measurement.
{"formula": "SrRh6GeAs3", "space_group": "P-6m2", "property": "optical response and colour of a metal", "method": {"name": "r²SCAN", "program": "dft", "known_error": "In our tests on 21 metals, its reflectance near 633 nm missed the measured one by 4 percentage points in the median, but by 19 to 28 in copper, TiN and AuAl₂, and in an earlier test by 38 in VN."}, "notes": ["The spectrum is that of independent particles, without local fields or spin–orbit coupling. The free electrons' damping isn't calculated, but taken as 0.1 eV. The transitions between bands are smeared by 0.1 eV, and their lifetimes, which would smooth peaks and dips, are left out.", "A reflectance is a flat surface's at normal incidence, and the colour is that of its mirror reflection in daylight. They and ε are means over polarisations. The film is free-standing and has that mean ε, and the sunlight is AM1.5G. The sphere is far smaller than the wavelength, and a value for a range is a mean over photon energy. The dip is the lowest clear local minimum from 390 to 750 nm, and its place is only rough.", "The lowest plasmon is taken as the first energy at which ε₁ rises through zero with an ε₂ under 2, or under 5 if that zero is sharp. The strongest peak of energy loss can lie far higher. Over 8 eV ε₁ often grazes zero, so the plasmon can be many eV wide, and another zero could have counted. Its energy hasn't been tested against measurement."], "values": {"unscreened_plasma_energy_of_free_electrons_eV": 3.13, "least_unscreened_plasma_energy_over_polarisations_eV": 3.07, "polarisation_of_plasmon_and_onset": "none, as they are those of the mean ε", "lowest_plasmon_eV": 18.47, "interband_onset_eV": null, "reflectance_percent": {"450 nm": 54, "550 nm": 51, "633 nm": 52, "650 nm": 53}, "permittivity_at_633_nm": {"ε1": 3.8, "ε2": 22}, "dip_in_reflectance": {"wavelength_nm": 550, "reflectance_percent": 51}, "interband_ε2": {"0.5 eV": 48, "0.75 eV": 34, "1 eV": 22, "1.25 eV": 23, "1.5 eV": 26, "2 eV": 21, "3 eV": 14, "5 eV": 7.2}, "colour_CIELAB": {"L*": 77, "a*": 0, "b*": -2, "C*": 2}, "sunlight_absorbed_by_an_opaque_piece_percent": 46, "daylight_through_a_10_nm_film_percent": 21, "width_of_hyperbolic_range_eV": 0.0, "absorption_of_a_small_sphere_in_water_um2_per_um3": {"400 to 700 nm": 13, "700 to 1350 nm": 4.6}, "mean_interband_ε2_from_800_to_2500_nm": 29}, "structure": {"cell": {"a": 7.23, "c": 3.834}, "sites": [["Sr", "1a", 0, 0, 0], ["Rh", "3j", 0.5356, 0.4644, 0], ["Rh", "3k", 0.2023, 0.7977, 0.5], ["Ge", "1c", "1/3", "2/3", 0], ["As", "3k", 0.8086, 0.1914, 0.5]], "relaxed_in": "r²SCAN", "starting_structure": "a calculated one, made by putting other elements into a structure from the Materials Project or the Crystallography Open Database and relaxing it with the learned potential PET-OMat"}, "ground_state": {"method": "r²SCAN", "program": "dft", "energy_above_hull_meV_per_atom": 0, "magnetic_order": "none"}, "notes_on_the_results": {"notes": ["The free electrons' plasma energy is 3.13 eV (3.2 across c and 3.1 along c). The mean ε₁ first rises through zero at 0.95 eV, but with an ε₂ of 26 that is too damped to count as a plasmon. The lowest zero that is sharp, or has little loss, is the plasmon at 18.47 eV.", "Up to 8 eV, the mean ε₂ of the transitions between bands has a local peak of 27 at 1.6 eV. It is already over 1 at 0.3 eV, the lowest energy that is looked at, so no onset is given. A clear window, in which it stays under 1 just above the plasmon, is looked for only where the plasmon lies under 5 eV.", "The absorption of a small sphere of it in water has no strong, clear peak between 0.5 and 5 eV, but rises to 63 μm² per μm³ by 5 eV. The sphere's plasmon needs ε₁ near −3.5 and a small ε₂.", "From 7.05 eV to 8 eV, the highest that is looked at, ε₁ is negative for one polarisation and positive for another, and that is the widest of several such stretches. But to count as hyperbolic it has to be larger in size than ε₂ in both, and no such range is 0.05 eV wide. Within that stretch it comes nearest at 7.72 eV, where ε is 0.47 + 5.8i across c and −0.41 + 4.8i along c."]}, "run_times": {"this_property": ["r²SCAN single point with independent-particle optics (11 atoms, 396 k-points, 176 bands, k·p interpolation between the k-points): 1.9 min on 4 vCPUs (AMD EPYC)."]}}